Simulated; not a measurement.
{"formula": "CsRbNa2I4", "space_group": "P2/m", "property": "band gap", "method": {"name": "HSE06, without phonons or spin–orbit coupling, but for the values that name the coupling", "program": "dft"}, "notes": ["The change that spin–orbit coupling makes to the gap is from HSE06 made self-consistent with it."], "values": {"band_gap_eV": 4.65, "gap_type": "direct", "valence_top_at": "Γ", "conduction_bottom_at": "Γ", "least_direct_gap_eV": 4.65, "band_gap_with_spin_orbit_eV": 4.31, "least_direct_gap_with_spin_orbit_eV": 4.31}, "structure": {"cell": {"a": 8.372, "b": 4.818, "c": 8.73, "beta": 108.54}, "sites": [["Cs", "1a", 0, 0, 0], ["Rb", "1e", 0.5, 0.5, 0], ["Na", "1f", 0, 0.5, 0.5], ["Na", "1g", 0.5, 0, 0.5], ["I", "2m", 0.2433, 0, 0.7107], ["I", "2n", 0.2713, 0.5, 0.2946]], "relaxed_in": "r²SCAN+rVV10", "starting_structure": "a calculated one from the Alexandria database"}, "ground_state": {"method": "r²SCAN+rVV10", "program": "dft", "energy_above_hull_meV_per_atom": 39, "band_gap_eV": 4.19, "band_gap_with_spin_orbit_eV": 3.88, "magnetic_order": "none"}, "notes_on_the_results": {"on_the_method": {"known_error": "In our tests on ten ionic halides to which it gave 4 to 6 eV, HSE06 was 1.1 to 2.6 eV narrower than the measured band gap."}}, "run_times": {"this_property": ["HSE06 single point, 2 runs (8 atoms): 12 s (16 k-points) and 20 s (12 k-points) on 16 vCPUs (Intel Xeon).", "HSE06+SOC single point (8 atoms, 12 k-points): 47 s on 16 vCPUs (Intel Xeon).", "Together these used 21 vCPU-minutes."]}}